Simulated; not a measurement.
{"formula": "NaB(OH)4", "space_group": "P2_1/c", "property": "electric field gradients and quadrupole couplings", "method": {"name": "r²SCAN+rVV10", "program": "dft", "known_error": "In our tests on 74 crystals, 83 quadrupole couplings of various elements lay typically 10% from the measured ones, and within 25% four times in five, though small ones can be far off."}, "notes": ["The gradients are for atoms at rest. Vzz is the tensor's principal value of largest size. A coupling is the size of eQVzz/h, for the isotope's tabulated quadrupole moment Q (Stone, IAEA, INDC(NDS)-0833, 2021). A site's number counts its element's sites in the structure's order.", "Our tests had no ²H. Where water or a CH₃, NH₃ or NH₄ group turns, a measured coupling is an average, and can be far smaller.", "The remaining notes are on the crystal's structure and ground state.", "The gap in r²SCAN+rVV10 is typically 20 to 30% too narrow, by our tests."], "caution": "Some of these results are doubtful; see the notes after them.", "values": {"sites": {"Na": {"Vzz_1e21_V_per_m2": -0.64, "asymmetry": 0.78, "isotope": "23Na", "quadrupole_coupling_size_MHz": 1.6, "highest_NQR_line_MHz": 0.879}, "H1": {"Vzz_1e21_V_per_m2": 3.58, "asymmetry": 0.08, "isotope": "2H", "quadrupole_coupling_size_MHz": 0.247, "highest_NQR_line_MHz": 0.191}, "H2": {"Vzz_1e21_V_per_m2": 3.12, "asymmetry": 0.09, "isotope": "2H", "quadrupole_coupling_size_MHz": 0.216, "highest_NQR_line_MHz": 0.167}, "H3": {"Vzz_1e21_V_per_m2": 3.4, "asymmetry": 0.08, "isotope": "2H", "quadrupole_coupling_size_MHz": 0.235, "highest_NQR_line_MHz": 0.181}, "H4": {"Vzz_1e21_V_per_m2": 4.34, "asymmetry": 0.06, "isotope": "2H", "quadrupole_coupling_size_MHz": 0.3, "highest_NQR_line_MHz": 0.23}, "B": {"Vzz_1e21_V_per_m2": -0.198, "asymmetry": 0.85, "Vzz_axis": "at 14° to its shortest bond (to O)", "isotope": "11B", "quadrupole_coupling_size_MHz": 0.194, "highest_NQR_line_MHz": 0.108}, "O1": {"Vzz_1e21_V_per_m2": 10.6, "asymmetry": 0.89, "isotope": "17O", "quadrupole_coupling_size_MHz": 6.59, "highest_NQR_line_MHz": 1.77}, "O2": {"Vzz_1e21_V_per_m2": 11.5, "asymmetry": 0.77, "isotope": "17O", "quadrupole_coupling_size_MHz": 7.13, "highest_NQR_line_MHz": 1.96}, "O3": {"Vzz_1e21_V_per_m2": 10.9, "asymmetry": 0.76, "isotope": "17O", "quadrupole_coupling_size_MHz": 6.76, "highest_NQR_line_MHz": 1.86}, "O4": {"Vzz_1e21_V_per_m2": 13.1, "asymmetry": 0.69, "isotope": "17O", "quadrupole_coupling_size_MHz": 8.1, "highest_NQR_line_MHz": 2.26}}}, "structure": {"cell": {"a": 6.071, "b": 10.297, "c": 5.808, "beta": 112.44}, "sites": [["Na", "4e", 0.2438, 0.0205, 0.2521], ["H", "4e", -0.0255, 0.621, 0.9204], ["H", "4e", 0.1349, 0.6903, 0.4295], ["H", "4e", 0.3872, 0.0919, 0.8506], ["H", "4e", 0.489, 0.7521, 0.3599], ["B", "4e", 0.2763, 0.5918, 0.2244], ["O", "4e", 0.1422, 0.5983, 0.3858], ["O", "4e", 0.1421, 0.6458, 0.9747], ["O", "4e", 0.3323, 0.0457, 0.6909], ["O", "4e", 0.4917, 0.161, 0.1657]], "relaxed_in": "r²SCAN+rVV10", "starting_structure": "a measured one from the Crystallography Open Database"}, "ground_state": {"method": "r²SCAN+rVV10", "program": "dft", "energy_above_hull_meV_per_atom": 0, "magnetic_order": "none"}, "notes_on_the_results": {"notes": ["By Löwdin's projections, B's p orbital along the axis of Vzz holds 0.60 electrons, and the two across it 0.58 each on average. These counts move charge from anions to cations, so they compare only between sites with like neighbours, and to about 0.03 electron. In our tests an imbalance of under 0.2 electron followed the gradient poorly.", "Where the asymmetry is near 1, Vzz's sign and axis say little.", "The remaining notes are on the crystal's structure and ground state.", "Its volume ends 6% smaller than in the measured structure from which it began. The calculation leaves out thermal and zero-point expansion."]}, "run_times": {"this_property": ["r²SCAN+rVV10 single point with electric field gradients (40 atoms, 126 k-points): 11 s on 16 vCPUs (AMD EPYC).", "r²SCAN+rVV10 single point (40 atoms, 126 k-points): 25 s on 16 vCPUs (AMD EPYC).", "Together these used 9.6 vCPU-minutes."]}}